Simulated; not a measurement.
{"formula": "Na3TmBi2S6", "space_group": "C2/m", "property": "refractive index and optical absorption", "method": {"name": "r²SCAN by independent particles, moved to HSE06's gap, without excitons, local fields, phonons or spin–orbit coupling", "program": "Our DFT code (and our DFT code for the ground state's spin–orbit coupling)", "known_error": "We have no test with 4f electrons held in the core, and in our tests on 54 other crystals with direct gaps over 1.2 eV, it missed the refractive index measured below the gap by 3% on average."}, "notes": ["If p, d or f levels of Bi form a band edge, spin–orbit coupling mixes them, which can brighten a weak or forbidden transition, though not one that parity forbids. The 4f electrons of Tm are held in the core, so every transition from or to them is missing, and the real crystal can absorb light below these onsets.", "The onsets share the error of HSE06's gap. In our tests on 56 compounds of Tl, Pb or Bi, HSE06 without spin–orbit coupling missed the measured gap by 0.5 eV on average, and was usually too wide.", "The remaining notes are on the crystal's structure and ground state.", "Tm is calculated as trivalent, with its 4f electrons held in the core, so their moment and levels are left out. Its PAW file is pslibrary's, regenerated with an added f projector that was set by agreement with VASP.", "Tm's empty 4f level may really lie below the conduction band, and narrow the gap.", "Without spin–orbit coupling, the gap in r²SCAN of a compound of Pb, Bi or Po can be far wider than the real one, as it is in PbTe and Bi₂Te₃.", "With spin–orbit coupling a gap in r²SCAN is usually too narrow, so it needn't be nearer the real one than the gap without."], "values": {"refractive_index_at_long_wavelengths": 2.63, "electronic_permittivity": 6.92, "refractive_index_at_589_nm": 2.85, "refractive_index_at_589_nm_by_polarisation": {"perpendicular to the ab plane": 2.66, "along a": 2.95, "along b": 2.95}, "birefringence_at_long_wavelengths": 0.216, "birefringence_at_589_nm": 0.293, "abbe_number": 9.1, "onset_of_direct_absorption_at_1_per_μm_eV": 3.29, "onset_above_band_gap_eV": 0.57, "onset_of_direct_absorption_at_10_per_μm_eV": 3.38, "direct_absorption_at_589_nm_per_μm": 0, "efficiency_of_an_ideal_solar_cell_0.5_μm_thick_by_direct_absorption_percent": 2.3}, "structure": {"cell": {"a": 6.95, "b": 12.041, "c": 7.059, "beta": 109.2}, "sites": [["Na", "2a", 0, 0, 0], ["Na", "4g", 0, 0.3288, 0], ["Tm", "2d", 0, 0.5, 0.5], ["Bi", "4h", 0, 0.166, 0.5], ["S", "4i", 0.2557, 0, 0.7331], ["S", "8j", 0.2389, 0.339, 0.7332]], "relaxed_in": "r²SCAN", "starting_structure": "a calculated one from the Alexandria database"}, "ground_state": {"method": "r²SCAN", "program": "Our DFT code, and our DFT code for spin–orbit coupling", "energy_above_hull_meV_per_atom": 2, "magnetic_order_without_4f_moments": "none"}, "notes_on_the_results": {"notes": ["Every transition is moved up by 0.34 eV, which makes the least direct gap 2.92 eV, as in HSE06. The band gap in HSE06 is 2.72 eV, and without phonons nothing is absorbed between the two.", "The transition across r²SCAN's least direct gap, at Γ, is forbidden or nearly so: its Kane energy 2|p|²/m is under 0.01 eV. The first transition at that point whose mean Kane energy is 1 eV or more lies 0.94 eV higher.", "Direct absorption that is under 1 per μm, but can still matter in a thick piece, begins at the least direct gap of 2.92 eV.", "The polarisations' onsets lie close together: their spread, from where one reaches 1 per μm to where all do, is 0.06 eV.", "Up to 10 eV, the mean ε₂, smoothed by 0.1 eV, has peaks of 17 at 4.5 eV and 6.2 at 7.5 eV.", "The mean indices, the absorption, its onsets and the efficiency are from n and k averaged over the three principal polarisations, whose permittivities are the eigenvalues of the complex tensor. The electronic permittivity is the mean of those eigenvalues in the static limit, and so needn't be the mean index squared.", "Sunlight (AM1.5G) offers 3.8 mA/cm² above the band gap of 2.72 eV, of which a film 500 nm thick on a mirror, with no reflection at its front, absorbs 1.0 by direct transitions. With only the radiative loss of a perfect absorber with that gap, a film's efficiency would be 2.3%.", "Spin–orbit coupling, which is left out, narrows the least direct gap by an estimated 0.62 eV, and may move the onsets by as much. The Abbe number would be lower, with the edge so near to blue light. A solar cell's efficiency could be far from this one. That estimate is from r²SCAN's gaps with and without the coupling, in our DFT code.", "The remaining notes are on the crystal's structure and ground state.", "The earlier builds can't add it with PAW files that hold 4f electrons in the core. The two runs' gaps are 1.77 eV with the coupling and 2.39 eV without it, and the gap that is given adds that change to the ground state's own."]}, "run_times": {"this_property": ["Our DFT code, HSE06 single point with band energies (12 atoms, 36 k-points, bands at 4 k-points): 2.1 min on 16 vCPUs (Intel Xeon).", "Our DFT code, r²SCAN single point with independent-particle optics (12 atoms, 4×4×4 k-mesh, 109 bands, k·p interpolation between the k-points): 2.1 min on 4 vCPUs (Intel Xeon).", "Our DFT code, r²SCAN single point with independent-particle optics (12 atoms, 4×4×4 k-mesh, 1 k-point for the optics, 29 empty bands): 25 s on 4 vCPUs (Intel Xeon).", "Together these used 44 vCPU-minutes."]}}